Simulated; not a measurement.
{"formula": "Li2CdP4O12", "space_group": "Pnma", "property": "orbital make-up of the electronic states", "method": {"name": "r²SCAN, with Löwdin's projections of the states", "program": "our DFT code", "known_error": "In our tests on 61 crystals, our DFT code and VASP agreed within 0.05 eV on a centre and 1 point on a share nine times in ten, but another choice of orbitals often changes a share by 10 to 60% of itself, and typically moves a centre by 0.1 eV, or by 0.3 for an early metal's d and 0.7 for a metal's p."}, "notes": ["Our DFT code projects the states on free atoms' orbitals, made orthogonal by Löwdin's method, and our own script averages over energy, so counts and shares are approximate.", "A shell's centre is the mean energy of the middle 80% of its filled states, over all its element's atoms, and its marks are the means around their 10% and 90% points. Its count includes its share of the bonds, so a formally empty shell has one too.", "In our tests against measurement (in arXiv:1505.05245 and arXiv:2007.11150), r²SCAN put the d states of Zn and Cd 1.6 to 3.2 eV too high.", "Energies are from the valence-band top, and states are counted down to −12 eV, or −17 for Cd 4d. A shell may have gaps between its marks, so its centre is a mean and needn't be a level. Weight in a distant band can pull a mark far out, and the centre too.", "The shares of the highest filled and the lowest empty state are means over any states that are degenerate with them. Those within 0.3 eV can differ, since a flatter band nearby can outweigh that state.", "The remaining notes are on the crystal's structure and ground state.", "The gap in r²SCAN is typically 20 to 30% too narrow, by our tests."], "caution": "Some of these results are doubtful; see the notes after them.", "structure": {"cell": {"a": 9.513, "b": 9.435, "c": 10.126}, "sites": [["Li", "8d", 0.0026, 0.1063, 0.1722], ["Cd", "4c", 0.0126, 0.25, 0.8083], ["P", "4c", 0.2304, 0.25, 0.5143], ["P", "4c", 0.3063, 0.25, 0.1013], ["P", "8d", 0.2057, 0.5318, 0.3876], ["O", "4c", 0.1644, 0.25, 0.6459], ["O", "4c", 0.1513, 0.25, 0.1205], ["O", "4c", 0.3876, 0.25, 0.5049], ["O", "4c", 0.401, 0.25, 0.218], ["O", "8d", 0.1153, 0.5607, 0.27], ["O", "8d", 0.1382, 0.049, 0.8787], ["O", "8d", 0.1466, 0.6182, 0.5113], ["O", "8d", 0.1669, 0.125, 0.4277]], "relaxed_in": "r²SCAN", "starting_structure": "a measured one from the Crystallography Open Database"}, "values": {"filled_shells": {"Cd 4d": {"electrons_per_atom": 10.0, "centre_eV": -5.28, "lower_mark_eV": -6.4, "upper_mark_eV": -3.0}, "P 3p": {"electrons_per_atom": 1.1, "centre_eV": -5.56, "lower_mark_eV": -10.1, "upper_mark_eV": -1.8}, "O 2p": {"electrons_per_atom": 5.1, "centre_eV": -2.74, "lower_mark_eV": -7.1, "upper_mark_eV": -0.4}}, "shares_within_0.3_eV_of_the_valence_band_top_percent": {"O 2p": 95, "Cd 4d": 2, "P 3p": 1, "the rest": 2}, "shares_within_0.3_eV_of_the_conduction_band_bottom_percent": {"O 2p": 7, "P 3p": 1, "the rest": 93}, "shares_of_the_highest_filled_state_percent": {"O 2p": 91, "Cd 4d": 6, "P 3p": 1, "the rest": 2}, "shares_of_the_lowest_empty_state_percent": {"O 2p": 5, "the rest": 95}}, "ground_state": {"method": "r²SCAN", "program": "our DFT code", "energy_above_hull_meV_per_atom": 4, "magnetic_order": "none"}, "notes_on_the_results": {"notes": ["What a shell has below the lowest energy that is counted, as in the 2s bands of N, O and F, is left out, so its count can be short. That limit may run through a band here, so the marks and centres of P 3p may depend on it.", "The rest of the states lies in shells that aren't named, such as most elements' outer s, or in no orbital, as between the atoms. At the conduction-band bottom it is so large that the named shells are a poor description. Most metals' empty p shells aren't projected on, so their neighbours' counts and shares take in part of that weight."]}, "run_times": {"this_property": ["Our DFT code, r²SCAN single point with density of states (76 atoms, 3×3×3 k-mesh, 6×6×6 k-mesh for the density of states): 2.4 min on 16 vCPUs (AMD EPYC)."]}}